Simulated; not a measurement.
{"material": "amorphous SiO₂/largely crystalline HfO₂ with an oxide layer of 75% Ge and 25% Mg", "family": "dipole layers between amorphous silica and largely crystalline hafnia", "design": {"dopant": "Mg", "codopant": "Ge", "share": 75}, "added_cations_1e14_per_cm2": {"Ge": 5.44, "Mg": 1.81}, "method": "Learned potentials made this structure. NEP89 quenched the two films, and PET-MAD relaxed them, and then, with every mass set to 25 u, melted the middle of the stack at 5000 K, held it at 3200 K for 4.5 ps, cooled it to 1400 K in 9 ps and then to 100 K, and relaxed it. r²SCAN at 500 eV (PAW, Γ point, dipole correction) then relaxed it for up to 12 steps, towards 0.12 eV/Å. Atoms tagged 0 stayed where the potentials put them, and those tagged 2 moved as one body. The undoped stacks' and crystalline oxides' values were calculated beforehand in the DFT code, with the same PAW files. A threshold shift is the vacuum step of a blank, which is the same stack with a layer of HfO₂, less this stack's.", "check_against_measurements": "This method missed its check: for six elements, differences between mean shifts were 0.32 V off, where 0.25 was allowed and predicting no change gives 0.44. That supports a large change's direction, and not its size. The other quantities are unchecked. No measured shift was compared for Ge.", "limits": "There is no silicon channel, gate metal or fixed charge, and the layer was put at the interface by hand. The potentials have no explicit long-range electrostatics. PET-MAD's energies favour large dipoles more than r²SCAN's do, so it probably exaggerates differences between layers. The slab's free faces can set its gap. The melt's height is fixed by an assumed volume for each oxide, which the added thickness mostly repeats.", "note": "This is one small glass. Its step scatters from glass to glass by 0.6 to 1.2 V, depending on the layer, so only the mean of many is a prediction. A state's shares are as the DFT code divides it among the atoms, and another division would give other shares.", "zero_of_the_shifts": "The blank only adds HfO₂ to HfO₂, which should shift nothing, yet its vacuum step lies 0.26 ± 0.05 V from that of the stack with no layer, for an unknown cause. So the zero of these shifts is unsure by about that much, and those from the blank were mostly more negative than the measured ones. This layer's mean shift is negative from the blank and positive from the stack with no layer, so the calculation doesn't show which way it moves a threshold.", "threshold_shift_of_all_cells_V": {"mean": -0.193, "standard_error": 0.07, "cells": 127, "mean_from_the_stack_with_no_layer": 0.063}, "r2SCAN": {"vacuum_step_hafnia_less_silica_eV": -1.386, "slab_gap_eV": 4.103, "highest_filled_state_shares": {"O": 0.95, "Si": 0.0, "Hf": 0.03, "Mg": 0.01, "Ge": 0.01}, "lowest_empty_state_shares": {"O": 0.56, "Si": 0.02, "Hf": 0.19, "Mg": 0.01, "Ge": 0.22}, "threshold_shift_V": 0.359, "largest_force_left_eV_per_angstrom": 0.11, "dopants": {"Ge": {"effective_coordination_number": 4.17, "oxygen_bond_angstrom": 1.772, "share_of_its_oxygens_on_Si": 0.26, "share_of_its_oxygens_on_Hf": 0.74}, "Mg": {"effective_coordination_number": 4.28, "oxygen_bond_angstrom": 2.041, "share_of_its_oxygens_on_Si": 0.4, "share_of_its_oxygens_on_Hf": 0.6}}, "Si_O_Si_bridges": 42, "oxygens_on_one_Si": 12, "O_O_bonds": 0}, "structure_from_the_learned_potentials": {"cell_angstrom": [10.5, 10.5, 29.0], "elements": "O Si O Si O O O O O O Si O Si O O O O Si O Si O O O Si O O Si O O O O Si Si Si O O Si O Si O O O O O O O Si Si Si O Si O Si Si O Si O O O O Si O Si Si O O O O O O Si O O Hf O O O O O O O Hf O O Hf O O Hf Hf Hf Hf O O O O O Hf O O O O O Hf O Hf Hf Hf O Hf O Hf Hf O O O Hf O Hf Hf O O O O Hf O O O O O O Hf O O Hf O O Hf O O Hf Hf O O O O O O Mg Ge O O Ge O O Ge O O Ge O Mg Ge O Ge O O O", "tags": "1000110001011011010110111001100111110001110011100010011110000100000001001121121222111222111222112121122121211221121121122122122221122211211222111111111111111111111111", "positions_angstrom": [[1.496, 3.288, 10.183], [8.499, 0.38, 6.51], [6.005, 5.307, 8.102], [9.253, 5.872, 7.045], [6.57, 1.597, 12.211], [6.596, 3.614, 10.285], [2.183, 1.842, 8.291], [8.112, 10.235, 7.953], [0.698, 2.908, 6.37], [6.165, 9.001, 9.349], [9.8, 2.844, 7.218], [9.242, 5.37, 10.839], [1.007, 1.945, 9.374], [5.594, 0.103, 7.484], [3.247, 2.114, 13.845], [9.098, 0.755, 11.683], [1.512, 9.627, 7.959], [6.511, 8.39, 10.798], [10.091, 1.973, 8.554], [9.13, 6.771, 9.992], [4.165, 4.115, 9.594], [7.318, 10.379, 5.498], [7.009, 0.886, 9.873], [3.072, 3.547, 10.658], [7.107, 9.541, 11.78], [7.854, 5.862, 6.213], [1.434, 7.113, 6.196], [0.358, 9.314, 12.232], [3.021, 8.699, 9.824], [1.994, 0.681, 5.93], [9.397, 4.352, 7.584], [0.813, 7.799, 11.869], [0.156, 0.317, 11.705], [0.576, 0.773, 16.803], [8.295, 5.935, 13.403], [3.57, 10.007, 12.162], [5.011, 2.874, 6.295], [5.503, 6.865, 5.995], [4.252, 7.87, 6.003], [7.707, 7.335, 10.566], [2.429, 7.645, 11.957], [0.844, 0.607, 10.271], [9.069, 6.907, 8.308], [4.816, 9.271, 5.287], [0.01, 7.536, 10.463], [2.967, 4.426, 12.016], [6.616, 3.195, 11.889], [2.5, 8.381, 8.351], [2.096, 2.129, 6.686], [8.59, 2.023, 6.488], [3.576, 8.591, 11.337], [5.71, 4.23, 5.714], [5.738, 3.947, 8.978], [8.982, 4.871, 12.387], [8.115, 3.539, 12.302], [7.495, 0.561, 11.399], [10.317, 4.209, 13.142], [1.685, 7.072, 7.815], [0.053, 6.23, 6.077], [9.991, 10.393, 6.204], [1.025, 9.971, 6.429], [3.588, 2.015, 11.034], [6.66, 10.376, 8.666], [6.28, 5.552, 6.501], [3.852, 8.416, 7.47], [5.303, 1.534, 5.413], [3.381, 3.003, 6.261], [5.571, 2.79, 7.84], [1.128, 8.597, 5.601], [3.93, 8.272, 16.519], [5.718, 0.02, 5.86], [2.946, 6.941, 5.51], [1.079, 5.475, 20.038], [8.497, 9.223, 18.056], [6.402, 9.227, 21.893], [4.799, 2.246, 18.553], [4.185, 5.785, 17.444], [6.399, 3.98, 21.895], [5.543, 3.9, 12.824], [8.152, 3.654, 23.706], [8.152, 8.906, 23.706], [4.65, 5.095, 22.188], [6.636, 10.003, 18.116], [1.048, 2.764, 19.953], [9.83, 1.605, 19.591], [9.9, 9.228, 21.89], [1.158, 1.212, 23.653], [8.15, 10.343, 22.18], [8.157, 6.339, 15.368], [2.757, 1.705, 19.426], [3.839, 4.168, 13.779], [9.904, 1.254, 21.699], [4.652, 1.212, 23.652], [2.898, 3.981, 21.895], [8.037, 2.569, 19.762], [4.862, 0.335, 16.34], [4.652, 10.342, 22.181], [1.012, 0.14, 19.957], [1.149, 3.652, 23.713], [2.387, 8.171, 19.385], [4.74, 3.364, 16.198], [6.401, 6.504, 21.703], [2.9, 7.758, 23.285], [8.133, 5.275, 20.056], [2.9, 2.505, 23.28], [8.112, 3.958, 18.06], [9.901, 2.508, 23.281], [5.016, 7.743, 19.053], [0.95, 4.184, 18.344], [1.146, 8.905, 23.707], [1.151, 5.093, 22.188], [9.681, 6.623, 19.68], [7.933, 7.689, 19.281], [2.903, 1.258, 21.693], [0.259, 1.306, 15.374], [2.967, 6.352, 19.263], [4.646, 3.652, 23.709], [6.294, 6.374, 19.638], [4.649, 9.439, 17.973], [9.904, 3.977, 21.894], [8.144, 1.215, 23.65], [9.72, 0.446, 17.813], [1.157, 6.465, 23.657], [1.15, 10.344, 22.18], [1.576, 1.819, 17.634], [2.905, 6.508, 21.701], [2.899, 9.233, 21.898], [9.9, 6.504, 21.703], [8.153, 6.464, 23.658], [4.578, 5.367, 20.146], [6.59, 1.104, 19.52], [6.399, 1.255, 21.694], [4.652, 8.902, 23.706], [6.402, 7.756, 23.285], [10.299, 6.087, 15.441], [9.858, 2.982, 18.015], [9.901, 7.76, 23.282], [8.309, 0.01, 19.999], [1.682, 6.015, 17.674], [6.399, 2.507, 23.278], [8.153, 5.094, 22.186], [4.651, 6.462, 23.662], [1.175, 1.224, 12.638], [2.997, 3.846, 18.689], [9.714, 5.471, 18.081], [1.122, 9.677, 16.927], [1.875, 4.309, 14.67], [1.033, 2.513, 14.15], [1.441, 9.426, 18.694], [0.402, 6.763, 13.009], [8.86, 8.008, 16.524], [5.474, 1.836, 16.767], [4.862, 0.133, 20.043], [6.21, 4.656, 18.424], [0.662, 5.43, 14.114], [7.066, 2.106, 17.442], [4.089, 5.956, 14.594], [4.59, 4.096, 17.883], [6.351, 7.009, 15.874], [0.286, 7.246, 16.899], [4.641, 6.785, 16.002], [2.988, 10.442, 18.457], [3.012, 1.135, 12.425], [7.919, 4.631, 16.209], [10.389, 8.327, 18.742], [5.064, 7.919, 11.4]]}, "structure_after_r2SCAN": {"cell_angstrom": [10.5, 10.5, 29.0], "elements": "O Si O Si O O O O O O Si O Si O O O O Si O Si O O O Si O O Si O O O O Si Si Si O O Si O Si O O O O O O O Si Si Si O Si O Si Si O Si O O O O Si O Si Si O O O O O O Si O O Hf O O O O O O O Hf O O Hf O O Hf Hf Hf Hf O O O O O Hf O O O O O Hf O Hf Hf Hf O Hf O Hf Hf O O O Hf O Hf Hf O O O O Hf O O O O O O Hf O O Hf O O Hf O O Hf Hf O O O O O O Mg Ge O O Ge O O Ge O O Ge O Mg Ge O Ge O O O", "tags": "1000110001011011010110111001100111110001110011100010011110000100000001001121121222111222111222112121122121211221121121122122122221122211211222111111111111111111111111", "positions_angstrom": [[1.488, 3.296, 10.168], [8.499, 0.38, 6.51], [6.005, 5.307, 8.102], [9.253, 5.872, 7.045], [6.579, 1.63, 12.214], [6.6, 3.624, 10.278], [2.183, 1.842, 8.291], [8.112, 10.235, 7.953], [0.698, 2.908, 6.37], [6.173, 9.005, 9.355], [9.8, 2.844, 7.218], [9.274, 5.384, 10.774], [1.006, 1.95, 9.368], [5.594, 0.103, 7.484], [3.213, 2.183, 13.813], [9.098, 0.796, 11.657], [1.512, 9.627, 7.959], [6.526, 8.406, 10.807], [10.091, 1.973, 8.554], [9.148, 6.805, 9.975], [4.164, 4.135, 9.582], [7.318, 10.379, 5.498], [6.991, 0.898, 9.868], [3.065, 3.565, 10.639], [7.121, 9.569, 11.779], [7.854, 5.862, 6.213], [1.434, 7.113, 6.196], [0.346, 9.356, 12.219], [3.041, 8.709, 9.815], [1.994, 0.681, 5.93], [9.397, 4.352, 7.584], [0.824, 7.858, 11.826], [0.152, 0.353, 11.677], [0.468, 0.91, 16.591], [8.274, 6.046, 13.256], [3.596, 10.056, 12.134], [5.011, 2.874, 6.295], [5.503, 6.865, 5.995], [4.252, 7.87, 6.003], [7.733, 7.365, 10.566], [2.433, 7.709, 11.953], [0.845, 0.598, 10.24], [9.069, 6.907, 8.308], [4.816, 9.271, 5.287], [0.021, 7.594, 10.421], [2.94, 4.448, 11.99], [6.613, 3.228, 11.884], [2.5, 8.381, 8.351], [2.096, 2.129, 6.686], [8.59, 2.023, 6.488], [3.597, 8.63, 11.33], [5.71, 4.23, 5.714], [5.738, 3.947, 8.978], [8.974, 4.924, 12.323], [8.108, 3.592, 12.29], [7.494, 0.592, 11.392], [10.3, 4.278, 13.108], [1.685, 7.072, 7.815], [0.053, 6.23, 6.077], [9.991, 10.393, 6.204], [1.025, 9.971, 6.429], [3.591, 2.04, 11.014], [6.66, 10.376, 8.666], [6.28, 5.552, 6.501], [3.852, 8.416, 7.47], [5.303, 1.534, 5.413], [3.381, 3.003, 6.261], [5.571, 2.79, 7.84], [1.128, 8.597, 5.601], [3.82, 8.45, 16.277], [5.718, 0.02, 5.86], [2.946, 6.941, 5.51], [1.012, 5.666, 19.809], [8.401, 9.406, 17.865], [6.324, 9.431, 21.662], [4.722, 2.423, 18.271], [4.119, 5.965, 17.218], [6.322, 4.184, 21.663], [5.527, 3.937, 12.799], [8.075, 3.858, 23.474], [8.074, 9.11, 23.475], [4.572, 5.299, 21.957], [6.553, 10.197, 17.889], [0.98, 2.964, 19.707], [9.763, 1.8, 19.361], [9.823, 9.432, 21.659], [1.081, 1.416, 23.422], [8.073, 10.547, 21.949], [8.095, 6.542, 15.19], [2.692, 1.885, 19.178], [3.828, 4.234, 13.758], [9.826, 1.458, 21.468], [4.575, 1.416, 23.421], [2.82, 4.186, 21.664], [7.969, 2.756, 19.542], [4.813, 0.518, 16.082], [4.574, 10.546, 21.95], [0.951, 0.333, 19.732], [1.071, 3.856, 23.482], [2.358, 8.37, 19.162], [4.698, 3.556, 15.935], [6.323, 6.709, 21.472], [2.823, 7.962, 23.054], [8.052, 5.465, 19.825], [2.823, 2.709, 23.049], [8.054, 4.158, 17.862], [9.824, 2.712, 23.05], [4.978, 7.938, 18.782], [0.874, 4.376, 18.098], [1.069, 9.109, 23.476], [1.073, 5.297, 21.956], [9.616, 6.809, 19.452], [7.862, 7.867, 19.064], [2.826, 1.462, 21.462], [0.12, 1.446, 15.175], [2.888, 6.541, 19.039], [4.569, 3.856, 23.478], [6.217, 6.562, 19.408], [4.567, 9.624, 17.704], [9.826, 4.181, 21.663], [8.066, 1.419, 23.419], [9.633, 0.609, 17.61], [1.079, 6.669, 23.426], [1.072, 10.548, 21.948], [1.474, 1.95, 17.413], [2.828, 6.712, 21.469], [2.822, 9.437, 21.667], [9.823, 6.708, 21.472], [8.075, 6.668, 23.427], [4.499, 5.562, 19.914], [6.508, 1.304, 19.284], [6.322, 1.459, 21.463], [4.574, 9.106, 23.475], [6.324, 7.96, 23.054], [10.235, 6.221, 15.336], [9.786, 3.161, 17.775], [9.824, 7.964, 23.051], [8.223, 0.202, 19.776], [1.609, 6.228, 17.462], [6.321, 2.711, 23.047], [8.075, 5.298, 21.954], [4.574, 6.666, 23.431], [1.18, 1.268, 12.583], [2.922, 4.012, 18.422], [9.64, 5.646, 17.878], [1.03, 9.817, 16.715], [1.844, 4.392, 14.654], [0.984, 2.638, 14.011], [1.379, 9.607, 18.487], [0.393, 6.8, 12.928], [8.8, 8.207, 16.329], [5.437, 2.016, 16.507], [4.768, 0.371, 19.812], [6.13, 4.809, 18.217], [0.644, 5.511, 14.068], [7.012, 2.293, 17.21], [3.998, 6.103, 14.402], [4.524, 4.275, 17.637], [6.268, 7.217, 15.644], [0.255, 7.516, 16.673], [4.562, 6.971, 15.778], [2.917, 10.621, 18.206], [3.013, 1.176, 12.411], [7.826, 4.851, 16.029], [10.323, 8.524, 18.566], [5.079, 7.946, 11.415]]}, "run_times": ["melt and quench of 2 cells with the learned potential PET-MAD, 64 runs (166 atoms): 1,960 to 6,501 s each on 4 vCPUs (AMD EPYC, Intel Xeon).", "r²SCAN relaxation, 128 runs (166 atoms): 92 to 930 s each on 16 vCPUs (AMD EPYC, Intel Xeon).", "HSE06 single point, 4 runs (166 atoms): 463 to 975 s each on 16 vCPUs (AMD EPYC, Intel Xeon)."]}